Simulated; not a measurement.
{"formula": "Mg2Pd2Au3", "space_group": "C2/m", "property": "orbital make-up of the electronic states", "method": {"name": "r²SCAN, with Löwdin's projections of the states", "program": "our DFT code", "known_error": "In our tests on 61 crystals, our DFT code and VASP agreed within 0.05 eV on a centre and 1 point on a share nine times in ten, but another choice of orbitals often changes a share by 10 to 60% of itself, and typically moves a centre by 0.1 eV, or by 0.3 for an early metal's d and 0.7 for a metal's p."}, "notes": ["Our DFT code projects the states on free atoms' orbitals, made orthogonal by Löwdin's method, and our own script averages over energy, so counts and shares are approximate.", "A shell's centre is the mean energy of the middle 80% of its filled states, over all its element's atoms, and its marks are the means around their 10% and 90% points. Its count includes its share of the bonds, so a formally empty shell has one too.", "Energies are from the Fermi level, and states are counted down to −12 eV. A shell may have gaps between its marks, so its centre is a mean and needn't be a level. Weight in a distant band can pull a mark far out, and the centre too.", "Densities of states are of both spins, and are converged to about 5%, except beside narrow peaks and in dips. Those at the Fermi level are averaged over about 0.1 eV, so beside a steep edge they take in its tail.", "These states are calculated without spin–orbit coupling, which would split Au 5d."], "caution": "Some of these results are doubtful; see the notes after them.", "values": {"filled_shells": {"Pd 4d": {"electrons_per_atom": 9.6, "centre_eV": -2.51, "lower_mark_eV": -4.9, "upper_mark_eV": -1.2}, "Au 5d": {"electrons_per_atom": 9.8, "centre_eV": -4.65, "lower_mark_eV": -6.0, "upper_mark_eV": -2.5}}, "states_at_the_fermi_level_per_eV_per_atom": 0.3, "mean_states_per_eV_per_atom_in_ranges_from_the_fermi_level": {"−1.5 to 0 eV": 0.57, "−0.3 to 0 eV": 0.34, "0 to 0.3 eV": 0.3, "0 to 1.5 eV": 0.27}, "shares_at_the_fermi_level_percent": {"Pd 4d": 20, "Au 5d": 10, "the rest": 70}, "states_at_the_fermi_level_per_eV_per_atom_of_its_element": {"Pd 4d": 0.21, "Au 5d": 0.07}}, "structure": {"cell": {"a": 8.955, "b": 4.015, "c": 6.513, "beta": 98.94}, "sites": [["Mg", "4i", 0.4197, 0, 0.2673], ["Pd", "4i", 0.2843, 0, 0.8551], ["Au", "2a", 0, 0, 0], ["Au", "4i", 0.1389, 0, 0.4249]], "relaxed_in": "r²SCAN", "starting_structure": "a calculated one from the Alexandria database"}, "ground_state": {"method": "r²SCAN", "program": "our DFT code", "energy_above_hull_meV_per_atom": 55, "magnetic_order": "none"}, "notes_on_the_results": {"notes": ["Within 1.5 eV of the Fermi level the density of states, per eV and atom and averaged over about 0.1 eV, is highest (1.32) at the lower end of that range. Within 1.5 eV of the Fermi level it is lowest (0.25) at +1.15 eV.", "The rest of the states lies in shells that aren't named, such as most elements' outer s, or in no orbital, as between the atoms. At the Fermi level it is so large that the named shells are a poor description. Most metals' empty p shells aren't projected on, so their neighbours' counts and shares take in part of that weight."]}, "run_times": {"this_property": ["Our DFT code, r²SCAN single point with density of states (7 atoms, 600 k-points, 3,240-point k-mesh for the density of states): 39 s on 16 vCPUs (AMD EPYC)."]}}